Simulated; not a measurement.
{"formula": "Pd2Cu2Au", "space_group": "C2/m", "property": "optical response and colour of a metal", "method": {"name": "r²SCAN", "program": "dft", "known_error": "In our tests on 21 metals, its reflectance near 633 nm missed the measured one by 4 percentage points in the median, but by 19 to 28 in copper, TiN and AuAl₂, and in an earlier test by 38 in VN."}, "notes": ["The spectrum is that of independent particles, without local fields or spin–orbit coupling. The free electrons' damping isn't calculated, but taken as 0.1 eV. The transitions between bands are smeared by 0.1 eV, and their lifetimes, which would smooth peaks and dips, are left out.", "A reflectance is a flat surface's at normal incidence, and the colour is that of its mirror reflection in daylight. They and ε are means over polarisations. The film is free-standing and has that mean ε, and the sunlight is AM1.5G. The sphere is far smaller than the wavelength, and a value for a range is a mean over photon energy.", "r²SCAN puts the filled d bands of Cu and Au too high, so any transitions from them begin too low, in a true metal by some tenths of an eV.", "The lowest plasmon is taken as the first energy at which ε₁ rises through zero with an ε₂ under 2, or under 5 if that zero is sharp."], "structure": {"cell": {"a": 8.318, "b": 3.917, "c": 5.819, "beta": 131.7}, "sites": [["Pd", "4i", 0.2025, 0, 0.6169], ["Cu", "4i", 0.4071, 0, 0.2122], ["Au", "2a", 0, 0, 0]], "relaxed_in": "r²SCAN", "starting_structure": "a calculated one from the Alexandria database"}, "values": {"unscreened_plasma_energy_of_free_electrons_eV": 5.49, "least_unscreened_plasma_energy_over_polarisations_eV": 5.26, "polarisation_of_plasmon_and_onset": "in the direction in which the crystal conducts best", "lowest_plasmon_eV": null, "interband_onset_eV": null, "reflectance_percent": {"450 nm": 54, "550 nm": 59, "633 nm": 63, "650 nm": 64}, "permittivity_at_633_nm": {"ε1": -8.5, "ε2": 17}, "interband_ε2": {"0.5 eV": 52, "0.75 eV": 38, "1 eV": 36, "1.25 eV": 31, "1.5 eV": 25, "2 eV": 16, "3 eV": 10, "5 eV": 5.2}, "plasmonic_quality_−ε1/ε2_at_633_nm": 0.5, "colour_CIELAB": {"L*": 81, "a*": 1, "b*": 5, "C*": 5}, "sunlight_absorbed_by_an_opaque_piece_percent": 34, "daylight_through_a_10_nm_film_percent": 28, "width_of_hyperbolic_range_eV": 0.0, "absorption_of_a_small_sphere_in_water_um2_per_um3": {"400 to 700 nm": 20, "700 to 1350 nm": 4.6}, "mean_interband_ε2_from_800_to_2500_nm": 34}, "ground_state": {"method": "r²SCAN", "program": "dft", "energy_above_hull_meV_per_atom": 26, "magnetic_order": "none"}, "notes_on_the_results": {"notes": ["The free electrons' plasma energy is 5.49 eV (5.9 perpendicular to the ab plane, 5.3 along b and 5.3 along a). The plasmon is given for light polarised in the direction in which the crystal conducts best. That polarisation's ε₁ first rises through zero at 6.82 eV, but with an ε₂ of 3.3 that is too damped to count as a plasmon. With such a loss a zero counts only if its width is under a fifth of its energy, and this one's width is more than that energy. That polarisation has no plasmon up to 24 eV.", "For light polarised in the direction in which the crystal conducts best, the ε₂ of the transitions between bands is already over 1 at 0.3 eV, the lowest energy that is looked at, so no onset is given.", "The absorption of a small sphere of it in water has no strong, clear peak between 0.5 and 5 eV, but rises to 88 μm² per μm³ by 5 eV. The sphere's plasmon needs ε₁ near −3.5 and a small ε₂.", "From 6.82 eV to 7.35 eV, ε₁ is negative for one polarisation and positive for another. But to count as hyperbolic it has to be larger in size than ε₂ in both, and no such range is 0.05 eV wide. Within that stretch it comes nearest at 7.00 eV, where ε is −0.13 + 3.6i nearly perpendicular to the bc plane and 0.12 + 3.4i at 4° from c."]}, "run_times": {"this_property": ["r²SCAN single point with independent-particle optics (5 atoms, 864 k-points, 432-point k-mesh for the optics, 81 bands, k·p interpolation between the k-points): 83 s on 4 vCPUs (AMD EPYC)."]}}